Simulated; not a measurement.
{"formula": "La2RhIrGe2", "space_group": "Pmc2_1", "property": "Mössbauer parameters", "of": {"nucleus": "193Ir"}, "method": {"name": "r²SCAN", "program": "dft", "known_error": "These runs use's own PAW data, which differ from the ground state's."}, "notes": ["Spin–orbit coupling is left out, which can move the gradients at and beside Ir. In our tests it moved some heavy elements' by next to nothing, and Bi's in Bi₂Se₃ by over half."], "values": {"sites": {"Ir": {"isomer_shift_mm_per_s": 0.55, "quadrupole_splitting_mm_per_s": 3.96, "Vzz_1e21_V_per_m2": 25.6, "asymmetry": 0.09, "Vzz_axis": "at 88° to its shortest bond (to Ge)"}}}, "structure": {"cell": {"a": 4.58, "b": 7.372, "c": 7.378}, "sites": [["La", "2a", 0, 0.0637, 0], ["La", "2b", 0.5, 0.4429, 0.055], ["Rh", "2a", 0, 0.3404, 0.7173], ["Ir", "2b", 0.5, 0.1583, 0.3343], ["Ge", "2a", 0, 0.3338, 0.3545], ["Ge", "2b", 0.5, 0.1614, 0.7001]], "relaxed_in": "r²SCAN", "starting_structure": "a guess, made by putting other elements into another crystal's structure, and relaxing or resizing it with learned potentials"}, "ground_state": {"method": "r²SCAN", "program": "dft", "energy_above_hull_meV_per_atom": 49, "magnetic_order": "none"}, "notes_on_the_results": {"notes": ["The parameters are for atoms at rest. Velocities are for the γ ray of 73 keV. The splitting has the sign of eQVzz, for the ground level's tabulated quadrupole moment Q of +751 mb (Stone, IAEA, INDC(NDS)-0833, 2021).", "By Löwdin's projections in the DFT code, Ir's d orbitals hold 8.05 electrons, and dxy + dx²−y² − (dxz + dyz)/2 − dz² is −0.02, with z along the axis of Vzz. These counts move charge from anions to cations, so they compare only between sites with like neighbours, and to about 0.03 electron. A positive imbalance makes Vzz more positive, but uneven p orbitals, which aren't counted, often outweigh it.", "The isomer shift is against Ir metal, from the density at the nucleus by a straight line that is fitted to the measured shifts of 7 sites. So few sites make the known error itself unsure, and five of them are complex ions, which we calculated in salts of our own choice."]}, "run_times": {"this_property": ["r²SCAN single point with electric field gradients (12 atoms, 720 k-points): 87 s on 4 vCPUs (Intel Xeon).", "r²SCAN single point with electric field gradients on a coarser k-mesh as a check (12 atoms, 350 k-points): 2.1 min on 4 vCPUs (Intel Xeon).", "r²SCAN single point (12 atoms, 350 k-points): 78 s on 4 vCPUs (AMD EPYC).", "Together these used 19 vCPU-minutes."]}}